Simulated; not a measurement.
{"formula": "YIr4Sn6", "space_group": "I-42m", "property": "relaxed structure and formation energy", "method": {"name": "r²SCAN", "program": "our DFT code", "known_error": "On alloys and other crystals with few anions or none in our tests, it missed measured formation enthalpies by 0.05 eV per atom and volumes by 1.5% on average. Its competing phases and elements may have used any of our builds. Put on one zero, their energies agreed within 0.13 meV per atom in nine of ten, but about one magnetic run in fifty ended in another state."}, "notes": ["A learned potential took the relaxation's first steps, and DFT finished it. No distortion of lower symmetry was looked for, except any that an order of spins or orbitals brings, so the crystal may be unstable against one.", "The values with spin–orbit coupling rest on a further run, with no atom moved. All the others leave it out. In our tests on six compounds, our DFT code and VASP differed by 0.01 eV per atom on average in the coupling's effect on the formation energy.", "The hull is built from a list of measured and predicted phases of these elements, in the same method. Most of those were relaxed by a learned potential and then loosely by DFT, which in a few left the potential's cell as it was.", "In our tests the cohesive energies of 22 transition metals missed by 0.4 eV per atom on average, and a compound carries its elements' errors in proportion.", "The states at the Fermi level are averaged over about 0.1 eV.", "A label such as Sn1 counts that element's sites, in the structure's order.", "The formation energy is relative to hcp Y (ferromagnetic in r²SCAN, unlike the real metal; the moments lower that metal by about 40 meV per Y atom), fcc Ir and grey Sn.", "Our list of phases has no other structure of this formula, so none was compared.", "r²SCAN puts grey tin, the reference for Sn, about 0.1 eV per atom too far below white tin, the metal (against the real difference in Mehl et al., arXiv:2010.07168). So a metal's formation energy can be about 0.1 eV too high for each Sn atom, as our fit to measured intermetallics also finds, with a wide scatter. That changes its energy above the hull only where elemental Sn is a competing phase."], "values": {"formation_energy_eV_per_atom": -0.452, "energy_above_hull_meV_per_atom": 13, "cohesive_energy_eV_per_atom": 5.2, "band_gap_eV": 0.0, "states_at_fermi_level_per_eV_per_atom": 0.32, "unenhanced_sommerfeld_coefficient_mJ_per_K2_per_mol_of_atoms": 0.76, "density_g_per_cm3": 11.04, "volume_Å3_per_atom": 21.47, "magnetic_order": "none", "formation_energy_with_spin_orbit_eV_per_atom": -0.434, "band_gap_with_spin_orbit_eV": 0.0, "states_at_fermi_level_with_spin_orbit_per_eV_per_atom": 0.31, "dimensions_of_bonding": 3, "is_polar": false, "nearest_neighbours_Å": {"Ir–Sn": 2.6, "Y–Ir": 3.16}, "neighbours": {"Y": "4 Ir at 3.16 Å and 12 Sn (4 at 3.29, 4 at 3.49 and 4 at 3.88 Å)", "Ir": "6 Sn at 2.60 to 2.74 Å, 2 Ir at 3.03 Å and 1 Y at 3.16 Å", "Sn1": "4 Ir at 2.65 Å, 4 Sn at 3.27 Å and 2 Y at 3.49 Å", "Sn2": "4 Ir (1 at 2.60, 1 at 2.71 and 2 at 2.74 Å), 3 Sn (1 at 3.19 and 2 at 3.27 Å) and 2 Y at 3.29 and 3.88 Å [6 more Sn at 3.82 to 3.89 Å]"}, "lowest_mixture_of_other_formulas": [{"formula": "IrSn2", "space_group": "Fm-3m", "share_of_atoms": 0.623, "formation_energy_eV_per_atom": -0.298, "structure_is_from": "the Materials Project"}, {"formula": "Y2Ir3Sn5", "space_group": "Cmc2_1", "share_of_atoms": 0.26, "formation_energy_eV_per_atom": -0.681, "structure_is_by_analogy": true}, {"formula": "YIr2", "space_group": "Fd-3m", "share_of_atoms": 0.117, "formation_energy_eV_per_atom": -0.872, "structure_is_from": "the Materials Project"}], "energy_above_that_mixture_meV_per_atom": 13}, "structure": {"cell": {"a": 6.989, "c": 9.668}, "sites": [["Y", "2a", 0, 0, 0], ["Ir", "8i", 0.1892, 0.1892, 0.4231], ["Sn", "4c", 0, 0.5, 0], ["Sn", "8i", 0.1613, 0.1613, 0.7023]], "relaxed_in": "r²SCAN", "before_relaxation": {"source": "a calculated one from the Alexandria database", "space_group": "I-42m", "cell": {"a": 7.026, "c": 9.769}, "sites": [["Y", "2a", 0, 0, 0], ["Ir", "8i", 0.1877, 0.1877, 0.4236], ["Sn", "4c", 0, 0.5, 0], ["Sn", "8i", 0.1622, 0.1622, 0.7038]]}}, "notes_on_the_results": {"notes": ["The relaxed crystal is itself among the listed phases, one from Alexandria.", "No lower state came from starting with parallel spins."]}, "run_times": {"relaxation_and_ground_state": ["The learned potential PET-MAD, first guess at the structure, which DFT may not use (11 atoms): 14 s on 4 vCPUs (AMD EPYC).", "Our DFT code, r²SCAN single point, 5 runs (11 atoms): from 10 s (5×5×5 k-mesh, light settings) to 21 s (7×7×7 k-mesh) on 4 vCPUs (AMD EPYC), summing to 87 s.", "Our DFT code, r²SCAN relaxation (11 atoms, 192 k-points, 5 steps): 11 s on 16 vCPUs (AMD EPYC).", "Our DFT code, r²SCAN single point with band energies (11 atoms, 192 k-points, bands at 106 k-points): 14 s on 16 vCPUs (AMD EPYC).", "Our DFT code, r²SCAN single point with density of states (11 atoms, 75 k-points, 600-point k-mesh for the density of states): 20 s on 4 vCPUs (AMD EPYC).", "Our DFT code, r²SCAN+SOC single point with density of states (11 atoms, 75 k-points, 600-point k-mesh for the density of states): 28 s on 16 vCPUs (AMD EPYC).", "Together these used 22 vCPU-minutes."]}}